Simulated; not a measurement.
{"formula": "Sr2MnHfO6", "space_group": "I4/m", "property": "relaxed structure and formation energy", "method": {"name": "r²SCAN+U (U = 1.7 eV on Mn)", "program": "dft", "known_error": "On oxides and halides with a U in our tests, it missed measured formation enthalpies by 0.03 eV per atom and volumes by 1% on average. Its competing phases and elements may have used any of our builds. Put on one zero, their energies agreed within 0.13 meV per atom in nine of ten, but about one magnetic run in fifty ended in another state."}, "notes": ["A learned potential took the relaxation's first steps, and DFT finished it. No distortion of lower symmetry was looked for, except any that an order of spins or orbitals brings, so the crystal may be unstable against one.", "The values with spin–orbit coupling rest on a further run, with no atom moved and the spins started along c. All the others leave it out.", "The hull is built from a list of measured and predicted phases of these elements, in the same method. Most of those were relaxed by a learned potential and then loosely by DFT, which in a few left the potential's cell as it was.", "The energies of the metals with a U, and of O₂, F₂ and Cl₂, each have a shift that is fitted to measured formation enthalpies.", "A label such as O1 counts that element's sites, in the structure's order.", "The formation energy is relative to fcc Sr (ferromagnetic in r²SCAN, unlike the real metal; the moments lower that metal by about 8 meV per Sr atom), Mn's fitted energy, hcp Hf and O₂'s fitted energy.", "Our list of phases has no other structure of this formula, so none was compared.", "Its gap is called direct or indirect in the zone of the magnetic cell, which is twice as large as the crystal's primitive cell and folds its bands.", "In our tests on oxides, the gap in r²SCAN with a U missed measured ones by 0.5 eV on average, and was about as often too wide as too narrow.", "r²SCAN+U can choose the wrong magnetic order, or give one to a crystal that really has none."], "caution": "Some of these results are doubtful; see the notes after them.", "values": {"formation_energy_eV_per_atom": -3.147, "energy_above_hull_meV_per_atom": 0, "band_gap_eV": 2.31, "gap_is_direct": true, "least_direct_gap_eV": 2.31, "density_g_per_cm3": 6.83, "volume_Å3_per_atom": 12.27, "magnetic_order": "antiferromagnetic", "kind_of_order_is_decided_in_this_method": true, "net_moment_μB_per_formula_unit": 0.0, "formation_energy_with_spin_orbit_eV_per_atom": -3.147, "band_gap_with_spin_orbit_eV": 2.3, "dimensions_of_bonding": 3, "is_polar": false, "nearest_neighbours_Å": {"Mn–O": 1.9, "Hf–O": 2.06, "Sr–O": 2.65}, "neighbours": {"Sr": "12 O (4 at 2.65, 4 at 2.78 and 4 at 2.94 Å) [SrO₁₂ cuboctahedron]", "Mn": "6 O at 1.90 Å [MnO₆ octahedron]", "Hf": "6 O at 2.06 Å [HfO₆ octahedron]", "O1": "1 Mn at 1.90 Å, 1 Hf at 2.06 Å (Mn–O–Hf 180°) and 4 Sr at 2.78 Å", "O2": "1 Mn at 1.90 Å, 1 Hf at 2.06 Å (Mn–O–Hf 168°) and 4 Sr (2 at 2.65 and 2 at 2.94 Å)"}, "shortest_distances_of_other_pairs_Å": {"Sr–Mn": 3.42, "Sr–Hf": 3.42, "Sr–Sr": 3.94, "Mn–Hf": 3.94}, "lowest_mixture_of_other_formulas": [{"formula": "SrHfO3", "space_group": "Pnma", "share_of_atoms": 0.5, "formation_energy_eV_per_atom": -3.741, "structure_is_from": "the Materials Project"}, {"formula": "SrMnO3", "space_group": "C222_1", "share_of_atoms": 0.5, "formation_energy_eV_per_atom": -2.551, "structure_is_from": "the Materials Project"}], "energy_above_that_mixture_meV_per_atom": -2}, "structure": {"cell": {"a": 5.566, "c": 7.919}, "sites": [["Sr", "4d", 0, 0.5, 0.25], ["Mn", "2a", 0, 0, 0], ["Hf", "2b", 0, 0, 0.5], ["O", "4e", 0, 0, 0.2404], ["O", "8h", 0.2144, 0.266, 0]], "relaxed_in": "r²SCAN+U (U = 1.7 eV on Mn)", "before_relaxation": {"source": "a calculated one, made by putting other elements into a structure from the Materials Project or the Crystallography Open Database and relaxing it with the learned potential PET-OMat", "space_group": "I4/m", "cell": {"a": 5.611, "c": 8.012}, "sites": [["Sr", "4d", 0, 0.5, 0.25], ["Mn", "2a", 0, 0, 0], ["Hf", "2b", 0, 0, 0.5], ["O", "4e", 0, 0, 0.2418], ["O", "8h", 0.2113, 0.2718, 0]]}}, "notes_on_the_results": {"notes": ["Through its 12 O, Sr shares faces with 6 Sr, 4 Mn and 4 Hf, and corners with 12 Sr. Through its 6 O, Mn shares faces with 8 Sr, and corners with 6 Hf. Through its 6 O, Hf shares faces with 8 Sr, and corners with 6 Mn.", "The relaxed crystal is itself among the listed phases, one built by analogy with a form of Sr₂MnMoO₆.", "In rougher runs, whose k-points may differ, another magnetic order lies only 0.8 meV per Mn above the one that is given, and has a gap in r²SCAN+U that is about 0.4 eV wider.", "Occupations of the d shells' natural orbitals, out of 1 for each spin, with U = 1.7 eV on Mn: Mn, majority 0.99 × 3, 0.47, 0.46 and minority 0.32 × 2, 0.14 × 2, 0.13."]}, "run_times": {"relaxation_and_ground_state": ["r²SCAN+U single point, 6 runs (spin-polarised): from 8 s (10 atoms, 4×4×4 k-mesh, light settings) to 19 s (10 atoms, 300 k-points) on 4 vCPUs (AMD EPYC), summing to 83 s.", "r²SCAN+U single point, 2 runs (20 atoms, spin-polarised): 8 s (32 k-points, light settings) and 9 s (150 k-points) on 16 vCPUs (AMD EPYC).", "r²SCAN+U relaxation (10 atoms, 4×4×4 k-mesh, spin-polarised, 5 steps): 15 s on 4 vCPUs (AMD EPYC).", "r²SCAN+U single point (10 atoms, 4×4×4 k-mesh, light settings): 5 s on 4 vCPUs (AMD EPYC).", "r²SCAN+U single point with band energies, 2 runs (20 atoms, 150 k-points, spin-polarised): 16 s (bands at 30 k-points) and 20 s (bands at 54 k-points) on 16 vCPUs (AMD EPYC).", "r²SCAN+U single point with band energies (20 atoms, 36 k-points, bands at 9 k-points, spin-polarised): 18 s on 4 vCPUs (AMD EPYC).", "r²SCAN+U+SOC single point with band energies (20 atoms, 36 k-points, bands at 9 k-points): 67 s on 16 vCPUs (AMD EPYC).", "Together these used 40 vCPU-minutes."]}}